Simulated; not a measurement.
{"formula": "Tm2O2S", "space_group": "P-3m1", "property": "orbital make-up of the electronic states", "method": {"name": "r²SCAN, with Löwdin's projections of the states", "program": "our DFT code", "known_error": "In our tests on 61 crystals, our DFT code and VASP agreed within 0.05 eV on a centre and 1 point on a share nine times in ten, but another choice of orbitals often changes a share by 10 to 60% of itself, and typically moves a centre by 0.1 eV, or by 0.3 for an early metal's d and 0.7 for a metal's p."}, "notes": ["Our DFT code projects the states on free atoms' orbitals, made orthogonal by Löwdin's method, and our own script averages over energy, so counts and shares are approximate.", "A shell's centre is the mean energy of the middle 80% of its filled states, over all its element's atoms, and its marks are the means around their 10% and 90% points. Its count includes its share of the bonds, so a formally empty shell has one too.", "What a shell has below the lowest energy that is counted, as in the 2s bands of N, O and F, is left out, so its count can be short.", "Energies are from the valence-band top, and states are counted down to −12 eV. A shell may have gaps between its marks, so its centre is a mean and needn't be a level. Weight in a distant band can pull a mark far out, and the centre too.", "The shares of the highest filled and the lowest empty state are means over any states that are degenerate with them. Those within 0.3 eV can differ, since a flatter band nearby can outweigh that state.", "The rest of the states lies in shells that aren't named, such as most elements' outer s, or in no orbital, as between the atoms. Most metals' empty p shells aren't projected on, so their neighbours' counts and shares take in part of that weight.", "The d shell of Tm is wide enough to take in part of the neighbours' states, so its weight in the filled states can be too high.", "The remaining notes are on the crystal's structure and ground state.", "Tm is calculated as trivalent, with its 4f electrons held in the core, so their moment and levels are left out. Its PAW file is pslibrary's, regenerated with an added f projector that was set by agreement with VASP.", "Tm's empty 4f level may really lie below the conduction band, and narrow the gap.", "The gap in r²SCAN is usually too narrow, unless a real 4f level lies inside it."], "caution": "The crystal's structure or ground state is in some doubt; see the notes after the results.", "values": {"filled_shells": {"Tm 5d": {"electrons_per_atom": 1.4, "centre_eV": -3.23, "lower_mark_eV": -7.5, "upper_mark_eV": -1.3}, "O 2p": {"electrons_per_atom": 4.9, "centre_eV": -2.92, "lower_mark_eV": -4.1, "upper_mark_eV": -1.4}, "S 3p": {"electrons_per_atom": 4.8, "centre_eV": -1.68, "lower_mark_eV": -3.6, "upper_mark_eV": -0.6}}, "shares_within_0.3_eV_of_the_valence_band_top_percent": {"S 3p": 82, "O 2p": 11, "Tm 5d": 6, "the rest": 1}, "shares_within_0.3_eV_of_the_conduction_band_bottom_percent": {"Tm 5d": 79, "O 2p": 9, "S 3p": 1, "the rest": 11}, "shares_of_the_highest_filled_state_percent": {"S 3p": 87, "O 2p": 10, "Tm 5d": 3, "the rest": 1}, "shares_of_the_lowest_empty_state_percent": {"Tm 5d": 87, "O 2p": 8, "the rest": 5}}, "structure": {"cell": {"a": 3.714, "c": 6.49}, "sites": [["Tm", "2d", "1/3", "2/3", 0.284], ["O", "2d", "1/3", "2/3", 0.6289], ["S", "1a", 0, 0, 0]], "relaxed_in": "r²SCAN", "starting_structure": "a measured one from the Crystallography Open Database"}, "ground_state": {"method": "r²SCAN", "program": "our DFT code", "energy_above_hull_meV_per_atom": 0, "magnetic_order_without_4f_moments": "none"}, "notes_on_the_results": {"notes": ["The remaining notes are on the crystal's structure and ground state.", "Learned potentials relaxed some other structures of this formula and put them higher, and DFT didn't calculate them, so one may still be lower."]}, "run_times": {"this_property": ["Our DFT code, r²SCAN single point with density of states (5 atoms, 256 k-points, 2,601-point k-mesh for the density of states): 14 s on 4 vCPUs (AMD EPYC)."]}}